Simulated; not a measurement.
{"formula": "Ca3NpN4", "space_group": "I4/mmm", "property": "magnetic ordering temperature, exchange couplings and magnons", "method": {"name": "r²SCAN fit to collinear orders' energies, with a classical Monte Carlo", "program": "The DFT code and UppASD 6.0.2", "known_error": "Our tests had too few crystals with such spins to give its error."}, "notes": ["The couplings are from the energies of collinear orders, with the relaxed crystal held. 14 runs were made, in cells of up to 32 atoms. The k-meshes have 24 to 48 points.", "The Curie–Weiss temperature is much rougher than an ordering temperature, and can have the wrong sign where couplings compete.", "With the same couplings, quantum spins S would have mean-field and Curie–Weiss temperatures (S + 1)/S times as large as these classical ones.", "The remaining notes are on the crystal's structure and ground state.", "A partly filled 5f shell has several states in r²SCAN, and a calculation can end in one that is up to 0.1 eV per atom above the lowest, with another gap and another ranking of the magnetic orders. An order of the 5f electrons can distort a crystal far more here than it really does: in our tests it strained a cubic one by 3.5%.", "The ground state's moments on neptunium are the spins alone, without the orbital moments that spin–orbit coupling brings. The real moments on neptunium, and their order, may be quite different, or they may vanish.", "r²SCAN puts the filled 5f levels of neptunium too high and the empty ones too low, so the real gap may be much wider than r²SCAN's.", "With spin–orbit coupling a gap in r²SCAN is usually too narrow, so it needn't be nearer the real one than the gap without.", "r²SCAN can choose the wrong magnetic order, or give one to a crystal that really has none."], "caution": "Some of these results are doubtful; see the notes after them.", "values": {"neel_temperature_K": null}, "structure": {"cell": {"a": 4.859, "c": 9.856}, "sites": [["Ca", "2a", 0, 0, 0], ["Ca", "4d", 0, 0.5, 0.25], ["Np", "2b", 0, 0, 0.5], ["N", "4c", 0, 0.5, 0], ["N", "4e", 0, 0, 0.3]], "relaxed_in": "r²SCAN", "starting_structure": "a calculated one, made by putting other elements into a structure from the Materials Project or the Crystallography Open Database and relaxing it with the learned potential PET-OMat"}, "ground_state": {"method": "r²SCAN", "program": "dft", "energy_above_hull_meV_per_atom": 0, "magnetic_order": "antiferromagnetic"}, "notes_on_the_results": {"notes": ["Because of the f moments of Np, none of the figures below is given as a value.", "They are fitted to E = −Σ J e·e over pairs of unit vectors, so a positive J favours parallel spins. There are 4 couplings, out to 9.1 Å, which take in those of longer bonds. Of the couplings, 1 is too small to tell from none, and taken as none. The fit misses the energies by 0.11 meV per spin, where those energies span 24 meV per spin. The spins are Np 1.0 μB, by the orders' net moments. Spin–orbit coupling is left out, and the functional describes the f moments of Np badly, so what follows may be far from the truth.", "The chief couplings in meV, each with the first atom's number of such neighbours and how their spins lie: Np–Np −5.84 (4 at 4.86 Å, opposed), +0.16 (8 at 6.01 Å, half opposed), −0.09 (4 at 6.87 Å, parallel).", "All of one atom's couplings add up to: Np +23.0 meV. In such a sum each counts as positive where it favours this order. In the model, parallel spins lie 23 meV per spin above this order, with the structure held.", "In the model this order is stable against every small turn, so no spiral, canting or other order lies lower.", "In a classical Monte Carlo (UppASD) it orders at 37 K, against 89 K in mean field. In one direction its order has next to no stiffness, since its layers or chains are hardly coupled or since couplings cancel, and a lone layer or chain of such spins never quite orders. So the Monte Carlo's figure is only an estimate: the temperature at which the order spreads across the finite sample that was simulated, or across one of its layers. Whether and where the real crystal orders would depend on its anisotropy and on quantum fluctuations, which are left out. The Curie–Weiss temperature is −87 K for these classical spins.", "Magnons, by UppASD's linear spin-wave theory without anisotropy: their band is 47 meV wide, and long waves travel at 24 km/s in the fastest direction. The long waves' speed in the slowest direction couldn't be settled.", "The remaining notes are on the crystal's structure and ground state.", "The crystal's relaxation began in space group Fmm2 with 8 atoms in the primitive cell, and ended within 0.03 Å of the higher symmetry of space group I4/mmm."]}, "run_times": {"this_property": ["r²SCAN single point, 10 runs (spin-polarised): from 14 s (16 atoms, 48 k-points) to 57 s (32 atoms, 24 k-points) on 4 vCPUs, summing to 5.3 min.", "r²SCAN single point, 4 runs (32 atoms, 24 k-points, spin-polarised): 31 to 53 s each on 16 vCPUs (Intel Xeon), summing to 3.1 min.", "UppASD, classical Heisenberg Monte Carlo temperature scan with the model's ground state and spin waves (2 spins and 16 couplings per cell, supercells of some thousands of spins): 31 s on 16 vCPUs (AMD EPYC).", "Together these used 79 vCPU-minutes."]}}